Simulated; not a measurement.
{"formula": "Co2Al3", "space_group": "I4/mmm", "property": "altermagnetism and spin splitting", "method": {"name": "r²SCAN", "program": "dft", "known_error": "Its classing of a given order agreed with a second analysis for all 137 antiferromagnets in our tests, so it is as sure as the calculated order and structure."}, "notes": ["In the calculated order, spins are opposed in all of the Co–Co pairs at 2.86 Å and in none at 2.95 Å. The real crystal's pattern can be another.", "The remaining notes are on the crystal's structure and ground state.", "r²SCAN puts the magnetic metals Cr, Fe and Co too low in energy beside many of their compounds, so one that has been made can seem unstable, most of all where that element is among its competing phases.", "r²SCAN can give a metal moments that are too large, or that the real one lacks, and can choose the wrong order."], "caution": "The crystal's structure or ground state is in some doubt; see the notes after the results.", "values": {"is_altermagnet": false, "largest_spin_moment_within_a_sphere_μB": 0.85}, "structure": {"cell": {"a": 2.949, "c": 14.02}, "sites": [["Co", "4e", 0, 0, 0.3981], ["Al", "2a", 0, 0, 0], ["Al", "4e", 0, 0, 0.1899]], "relaxed_in": "r²SCAN", "starting_structure": "a calculated one from the Alexandria database"}, "ground_state": {"method": "r²SCAN", "program": "dft", "energy_above_hull_meV_per_atom": 19, "magnetic_order": "antiferromagnetic", "kind_of_order_is_decided_in_this_method": false}, "notes_on_the_results": {"notes": ["It isn't an altermagnet, since a translation takes one spin's atoms to the other's, which makes the two spins' bands the same at every k-point. None of the orders that were searched is one.", "The remaining notes are on the crystal's structure and ground state.", "The magnetic order is undecided, since the lowest states are too close to rank with confidence."]}}